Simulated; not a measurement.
{"formula": "Al6C3N2", "space_group": "R-3m", "property": "surface energy and work function", "of": {"face": "(0 1 -1 2)", "termination": "N, with 2 Al at 0.26 Å beneath it as cut"}, "method": {"name": "r²SCAN on a slab", "program": "dft", "known_error": "In our r²SCAN tests, work functions were 0.2 eV too low on average and up to 0.7 (37 faces of 16 crystals), and five elements' mean surface energies within 21% of measurement; compounds' are untested."}, "notes": ["The surface stress is rough: in our test on one face of a metal, it went from 0.8 to 1.9 N/m with the mesh and the thickness.", "The cut parts a slightly buckled plane of atoms, and a face that ends in the whole plane can have very different values.", "The cut breaks 13.6 Al–C (1.92 to 2.13 Å) and 4.5 Al–N (2.01 Å) bonds per nm², for the two new faces together.", "The slab is bare and stoichiometric. A learned potential (PET-OMat) chose its cut and starting positions, from which r²SCAN relaxed it. A reconstruction may have been missed, and no other thickness was tried."], "caution": "Some of these results are doubtful; see the notes after them.", "structure": {"cell": {"a": 3.256, "c": 40.255}, "sites": [["Al", "6c", 0, 0, 0.0873], ["Al", "6c", 0, 0, 0.1893], ["Al", "6c", 0, 0, 0.3087], ["C", "3a", 0, 0, 0], ["C", "6c", 0, 0, 0.1349], ["N", "6c", 0, 0, 0.2637]], "relaxed_in": "r²SCAN", "starting_structure": "a measured one from the Crystallography Open Database", "slab": {"atoms": 44, "thickness_A": 11.2, "surface_cell": {"a": 3.26, "b": 13.55, "gamma": 90.0}}}, "values": {"surface_energy_J_per_m2": 1.87, "work_function_eV": null, "tensile_surface_stress_averaged_over_directions_N_per_m": 3.8, "outer_atoms_move_out_from_slab_middle_A": {"N": 0.23}}, "ground_state": {"method": "r²SCAN", "program": "dft", "energy_above_hull_meV_per_atom": 101, "magnetic_order": "none"}, "notes_on_the_results": {"notes": ["The crystal has next to no gap, but the slab has one of 0.68 eV, and its Fermi level is taken at the middle of that. So its levels are unreliable, and aren't given as values.", "Relaxing forms new Al–C bonds of 2.01 Å in place of severed ones.", "It moves Al atoms by up to 1.5 Å, so the values are of a face that has rearranged, and may no longer end as it was cut.", "The remaining notes are on the crystal's structure and ground state.", "The ground state's bands, in r²SCAN, touch or overlap only slightly, and that functional can close a real gap."]}, "run_times": {"this_property": ["The learned potential PET-OMat, first guess at the structure, which DFT may not use (11 atoms): 9 s on 4 vCPUs (AMD EPYC).", "The learned potential PET-OMat, screening and relaxations of candidate slabs, 3 runs (at most 112 atoms): from 2.2 min (1 face) to 5.0 min (13 faces) on 16 vCPUs, summing to 9.6 min.", "r²SCAN relaxation in a fixed cell, 3 runs (cell with vacuum): from 4 s (11 atoms, 144 k-points, 3 steps) to 2.0 min (44 atoms, 36 k-points, 7 steps) on 16 vCPUs (AMD EPYC), summing to 3.1 min.", "r²SCAN single point (11 atoms, 289 k-points, cell with vacuum): 13 s on 4 vCPUs (Intel Xeon).", "r²SCAN single point, 5 runs: from 7 s (11 atoms, 1,445 k-points) to 78 s (44 atoms, 68 k-points, cell with vacuum) on 16 vCPUs, summing to 3.6 min.", "r²SCAN single point with band energies (11 atoms, 289 k-points, bands at 19 k-points, cell with vacuum): 15 s on 4 vCPUs (Intel Xeon).", "r²SCAN single point with band energies, 2 runs (44 atoms, 68 k-points, bands at 29 k-points, cell with vacuum): 71 to 87 s each on 16 vCPUs.", "Together these used 5.1 vCPU-hours.", "These runs were for 3 cuts of its faces together."]}}